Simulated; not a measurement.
{"step": "CH2CCH(CH2)O* → CH2CH(O)CCH* + H*", "face": "Ir(100)", "about": "Part of a network of reactions for the thermal atomic layer deposition of Ir on itself. The slab was cut from the crystal at rev-vdW-DF2's lattice (a = 3.859 Å), and is 7.7 Å thick, with its lowest 60% of atoms held. In rev-vdW-DF2 its surface energy is 22% above that of the lowest face that was tried, (111). In rev-vdW-DF2's tests of this slab with Cl, CO and an adatom, a finer k-mesh than the energies' moved an energy of adsorption by up to 0.009 eV (0.5%), a wider cell (where the site was the same) by 0.02 eV (0.9%), and more held layers by 0.06 eV (3.3%), where the percentages are of those energies' mean size. This face is as it was cut. A real clean Ir(100) takes on a denser, nearly hexagonal top layer, which many adsorbates undo, and which wasn't calculated.", "method": "Plane-wave PAW DFT in our DFT code. rev-vdW-DF2 made the structures and vibrations, from starts that learned potentials proposed, and r²SCAN+rVV10, optB88-vdW and RPBE are single points on those structures. optB88-vdW is close kin to rev-vdW-DF2, so their agreement shows little, and RPBE has no dispersion, so it binds large fragments too weakly. A star marks what is adsorbed. Each fragment is alone in its cell on a clean face, where a film that grows is crowded and rough. Energies are electronic, with no zero-point energy unless they say so. The slab is Ir80, with its lowest 48 atoms held, in a cell of 1.19 nm² by 25 Å, with a dipole correction. Its k-mesh is 2×2 shifted for structures and 3×3 shifted for energies, which are extrapolated from a Gaussian smearing of 0.2 eV. Each energy had a search for lower electronic states. rev-vdW-DF2's also tested for a magnet, and the other methods have spin only where it found one. Wavenumbers are with the slab held still, so by the reduced mass the stretch of a bond to one of its atoms is too low, by up to about half where that atom is much the lighter. Reactants and products are each at their lowest found, and apart, from runs that aren't among those timed here. Atoms count as bonded within 1.22 times the sum of their covalent radii plus 0.1 Å, and hollows of different stacking aren't told apart.", "search": "The learned potential PET-MAD began 18 scans and 40 guesses with the bonds half made, and refined the lowest, which it also tried at 24 other places. Another learned potential climbed from 32 copies of the lowest tops. DFT tried 2 of the lowest paths, and a lower one may exist. Moves between sites and conformers are taken to be faster than the step. One calculator jumped between all these structures, which is the likely cause of any warning on its trajectory's energy.", "known_errors": ["Against 15 barriers of small molecules on Ru, Rh, Ir and NiAl, derived from measurements (three are those of functionals that match molecular beams, one of them RPBE), the mean absolute error was 0.41 eV (46% of the mean size) in rev-vdW-DF2, 0.50 (55%) in r²SCAN+rVV10, 0.35 (39%) in optB88-vdW and 0.16 (18%) in RPBE. On average rev-vdW-DF2 put the 7 from the gas 0.56 eV (77%) too low, the 5 splittings on the surface 0.29 eV (31%) too low and the 3 recombinations 0.28 eV (22%) too high. In rev-vdW-DF2, 29 differences between them of over 0.2 eV (0.87 on average) were 58% off, and 86% had the right sign. So rev-vdW-DF2 missed our pass mark (0.2 eV and 25%, with differences under 50% off and 85% right in sign). RPBE met it. Trends between faces are barely tested. No measured case had a halogen, a precursor or a large ligand, or was on Mo or a silicide.", "A random 162 steps were searched again on PET-MAD alone, about three times as hard and from another seed. In rev-vdW-DF2 its top was over 0.1 eV lower (about 14% of a typical barrier) in 24, and that much higher in 11. Only 10 of the lower ones were converged saddles that lead to the products, and those were at most 0.5 eV lower.", "As a test of the program alone, VASP made r²SCAN+rVV10 single points on the same structures for 1099 steps of smaller fragments without spin. Its barriers differed from our DFT code's by a mean 0.004 eV (0.6% of their mean size), and by at most 0.03."], "outcome": "The top is a saddle that was converged on DFT's forces, with a negative curvature along its mode. DFT relaxations from its two sides gave the structures before and after it. Those could stop at 0.05 eV/Å, so either may be a shelf and no true minimum.", "top_above_the_reactants_eV": {"rev-vdW-DF2": 0.35, "r²SCAN+rVV10": 0.22, "optB88-vdW": 0.45, "RPBE": 0.5, "range": "0.28 eV, 74% of their mean size (0.23 eV without RPBE)"}, "reaction_energy_eV": {"rev-vdW-DF2": -0.34, "r²SCAN+rVV10": -0.52, "optB88-vdW": -0.25, "RPBE": -0.18, "range": "0.34 eV, 105% of their mean size (0.27 eV without RPBE)", "signs": "agree"}, "rates": {"about": "By transition-state theory, at kT/h over the highest in free energy of the top and the two sides, with no tunnelling, diffusion or count of equivalent paths. Where two fragments meet, a constant is per site, and is to be multiplied by both coverages. The adsorbate's atoms vibrate harmonically on a rigid slab, with imaginary modes and those under 50 cm⁻¹ raised to that, which understates the entropy of what is loosely bound.", "°C": [200, 300, 400], "forward": {"rev-vdW-DF2_zero_point_change_to_the_top_eV": -0.16, "rev-vdW-DF2_prefactor_over_the_top_at_300_°C_per_s": "7.2e+12", "log10_rate_constant_per_s": {"rev-vdW-DF2": [10.8, 11.2, 11.5], "r²SCAN+rVV10": [12.1, 12.3, 12.5], "optB88-vdW": [9.7, 10.3, 10.7], "RPBE": [9.1, 9.8, 10.3], "range": [3.0, 2.5, 2.2], "range_without_RPBE": [2.4, 2.0, 1.8]}}, "backward": {"rev-vdW-DF2_zero_point_change_to_the_top_eV": -0.02, "rev-vdW-DF2_prefactor_over_the_top_at_300_°C_per_s": "1.2e+13", "log10_rate_constant_per_s": {"rev-vdW-DF2": [6.0, 7.3, 8.2], "r²SCAN+rVV10": [5.4, 6.8, 7.7], "optB88-vdW": [5.8, 7.1, 8.0], "RPBE": [6.0, 7.3, 8.2], "range": [0.6, 0.5, 0.5], "range_without_RPBE": [0.6, 0.5, 0.5]}}}, "in_rev-vdW-DF2": {"apart": {"CH2CCH(CH2)O*": "C to 1 Ir (×2); C to 2 Ir; O to 1 Ir", "CH2CH(O)CCH*": "C to 2 Ir (×2); C to 1 Ir; O to 2 Ir", "H*": "H to 2 Ir"}, "along_the_path": {"before": {"eV_against_the_top_on_the_structures_mesh": -0.25, "parting_C1–H2_Å": 1.13, "bonded": "C to 1 Ir (×2); C to 2 Ir; O to 2 Ir"}, "top": {"eV_against_the_top_on_the_structures_mesh": 0.0, "parting_C1–H2_Å": 1.52, "bonded": "C to 2 Ir (×2); H to 1 Ir; C to 1 Ir; O to 2 Ir"}, "after": {"eV_against_the_top_on_the_structures_mesh": -0.41, "parting_C1–H2_Å": 2.42, "bonded": "C to 2 Ir (×2); H to 2 Ir; C to 1 Ir; O to 2 Ir"}}, "at_the_top": {"bonds_to_the_slab_Å": {"C1–Ir(s)": [2.14, 2.18], "H2–Ir(s)": [1.71], "C4–Ir(s)": [2.04, 2.09], "C7–Ir(s)": [2.15], "O10–Ir(s)": [2.08, 2.12]}, "own_bonds_Å": {"C1–C4": 1.43, "C4–C5": 1.52, "C5–C7": 1.52, "C5–O10": 1.48}, "bader_charge_e": -0.83, "bader_charges_e": {"C1": -0.22, "C4": -0.24, "C5": 0.43, "C7": -0.13, "O10": -0.87}, "work_function_eV": {"clean": 5.81, "with_it": 5.08}, "d_band_centre_of_the_bonded_atoms_when_clean_eV": -2.02, "largest_move_of_a_slab_atom_Å": 0.22, "wavenumbers_cm-1": "867i 180 226 248 307 378 411 438 475 506 555 577 667 710 809 850 897 985 1069 1080 1096 1208 1222 1290 1380 1699 2896 2944 2995 3035", "structure_Å": "C1 0.00 0.00 1.68; H2 -1.31 0.74 1.49; H3 -0.06 -0.66 2.55; C4 1.03 0.98 1.53; C5 2.32 1.23 2.28; H6 2.17 1.49 3.35; C7 3.42 0.18 2.11; H8 3.10 -0.76 2.59; H9 4.34 0.53 2.61; O10 2.71 2.50 1.63; Ir(s) 1.27 -0.43 0.02; Ir(s) -1.52 -0.29 0.15; Ir(s) 1.15 2.50 0.19; Ir(s) 3.95 -0.28 0.08; Ir(s) 4.08 2.46 0.06"}}, "run_times": ["a search for a fragment's poses with the learned potential PET-MAD (90 atoms): 700 s on 16 vCPUs (AMD EPYC).", "a search for a step's saddles with the learned potential PET-MAD (90 atoms): 593 s on 16 vCPUs (AMD EPYC).", "rev-vdW-DF2 search for a saddle and its ends in our DFT code, with the learned potential PET-MAD choosing the steps (90 atoms): 552 s on 16 vCPUs (AMD EPYC).", "rev-vdW-DF2 relaxation of a slab in our DFT code (80 atoms): 58 s on 16 vCPUs (Intel Xeon).", "rev-vdW-DF2 single point on a slab in our DFT code, with a search for lower electronic states, 3 runs (80 to 90 atoms): 29 to 1,307 s each on 16 vCPUs (AMD EPYC, Intel Xeon).", "r²SCAN+rVV10 single point on a slab in our DFT code, with a search for lower electronic states, 2 runs (80 to 90 atoms): 193 to 240 s each on 16 vCPUs (AMD EPYC).", "optB88-vdW single point on a slab in our DFT code, with a search for lower electronic states, 2 runs (80 to 90 atoms): 49 to 103 s each on 16 vCPUs (AMD EPYC, Intel Xeon).", "RPBE single point on a slab in our DFT code, with a search for lower electronic states, 2 runs (80 to 90 atoms): 56 to 102 s each on 16 vCPUs (AMD EPYC, Intel Xeon).", "searches for saddles and their ends with a learned potential, and not DFT (90 atoms): 9 s on one shared H100.", "rev-vdW-DF2 force constants of an adsorbate by finite differences in our DFT code, 2 runs (90 atoms): 751 to 2,061 s each on 16 vCPUs (AMD EPYC, Intel Xeon)."]}